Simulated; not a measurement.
{"material": "Pm-3m ScPt₃(111) on I4/mcm W₅Si₃(101)", "family": "joints between two conductors", "design": {"substrate": "W5Si3", "film": "ScPt3", "fit": 1}, "method": "One abrupt interface between two stoichiometric slabs in vacuum, at 0 K, with the film strained to the substrate. Indices are on the axes of each space group's standard setting. Each crystal was relaxed beforehand in r²SCAN+rVV10 in VASP. The learned potential PET-MAD ranked its faces and endings, and with D3 chose the arrangement, and but for magnetic metals and some other magnets set the film's thinning and inner displacements and each slab's far face, which DFT holds as they are. r²SCAN+rVV10 in our DFT code (PAW, 480 eV, dipole correction) relaxed up to 6 Å on each side of the interface, and the same atoms of each slab alone, for up to three pairs of endings. The values are those of the pair with the highest work of separation less the cost of its two cuts, which is the potential's less what the bare slabs gain in DFT.", "check_against_measurements": {"summary": "The works were compared with published values for 30 pairs. The 6 pairs of solid elements, whose values rest on estimated surface energies, were 0.27 J/m² off (root mean square), but the 24 of a metal on a carbide, nitride or boride, mostly measured as liquid drops and then raised by 28% (the median by which the solid metals' calculated surface energies exceed their liquids' measured surface tensions), were 1.3 J/m² too high on average, and their differences hardly beat predicting none (1.15 against 1.26 J/m²). The work functions of 41 faces, nearly all of elements, were 0.31 eV off, and 0.11 eV too low on average. Works between other compounds, and the distance, are unchecked. About a fifth of the library was added after this comparison: most of its magnets, ordered alloys and semimetals, every crystal of over 24 atoms, and those with Pr, Nd or a noble gas.", "properties": {"work of separation": {"bar": "missed, with an error in a change of 1.18 J/m², against a bar of 0.45 and 1.44 for predicting no change", "least_change_taken_as_resolved": "1.45 J/m²"}, "contact potential": {"bar": "missed, with an error in a change of 0.41 eV, against a bar of 0.30 and 0.82 for predicting no change", "least_change_taken_as_resolved": "0.45 eV"}}}, "warnings": ["Nothing tests how far the two crystals would react in time, or whether this interface could be grown. Other faces, endings or oxygen contents can give very different values."], "substrate": {"formula": "W5Si3", "space_group": "I4/mcm", "lattice_lengths_A": [9.595, 9.595, 4.925], "face": "(101)", "cells_in_the_ending": 1, "outer_planes_before_relaxing": "W, WSi at 0.5 Å, W₂Si at 0.8 Å, Si at 1.1 Å", "on_the_relaxed_bare_face": "each element's outermost atom lies at a depth of 0.0 Å for W and 0.1 Å for Si", "bare_work_function_eV": 4.77}, "film": {"formula": "ScPt3", "space_group": "Pm-3m", "lattice_lengths_A": [3.973, 3.973, 3.973], "face": "(111)", "cells_in_the_ending": 1, "outer_planes_before_relaxing": "ScPt₃, ScPt₃ at 2.3 Å", "on_the_relaxed_bare_face": "each element's outermost atom lies at a depth of 0.0 Å for Sc and 0.1 Å for Pt", "note": "The lattice lengths are the unstrained crystal's, and the bare levels the strained film's.", "bare_work_function_eV": 5.0}, "fit": "4 cells of ScPt₃(111) on 2 of W₅Si₃(101), with [1-21] along [010], in 103.5 Å² and 192 atoms; the film is strained by −1.4% and −4.0% in the plane and +2.2% along its normal", "values": {"work_of_separation_J_per_m2": 4.18, "shortest_distance_across_A": 2.39, "contact_potential_eV": 0.23}, "standard_errors": {"work_of_separation_J_per_m2": 0.05, "contact_potential_eV": 0.06, "shortest_distance_across_A": 0.02}, "definitions": {"work_of_separation_J_per_m2": "The energy to part the interface into two relaxed slabs, with the film still strained.", "shortest_distance_across_A": "The shortest distance between an atom of the substrate and one of the film.", "contact_potential_eV": "The film's work function less the substrate's, on the bare faces that join.", "standard_errors": "Rough allowances for tied endings, a field in a slab, charge in r²SCAN's bands or a semimetal's gap on the k-mesh. They aren't statistical, and leave out the method's own error."}, "search": ["the learned potential PET-MAD, with D3's dispersion, relaxed 48 placings of 3 pairs of endings, and has a work of separation of 4.33 J/m² for this one", "W₅Si₃ ends, before relaxing and in one cell of its face, in W, WSi at 0.5 Å, W₂Si at 0.8 Å, Si at 1.1 Å", "ScPt₃ ends, before relaxing and in one cell of its face, in ScPt₃, ScPt₃ at 2.3 Å"], "other_endings": ["in the same DFT with W₅Si₃ ending in WSi, W₂Si at 0.4 Å, Si at 0.7 Å, W at 1.1 Å, which ranks 0.15 J/m² behind: contact potential +0.35 eV and work of separation 4.28 J/m², with a bare work function of 4.65 eV for W₅Si₃ and Pt–Si nearest across (its joined cell's furthest atom, of Pt, moved 1.03 Å)", "in the same DFT with W₅Si₃ ending in W, W at 0.7 Å, WSi at 1.2 Å, W₂Si at 1.5 Å, which ranks 0.30 J/m² behind: contact potential +0.57 eV and work of separation 4.11 J/m², with a bare work function of 4.43 eV for W₅Si₃ and Pt–Si nearest across (its joined cell's furthest atom, of Pt, moved 1.05 Å)", "another pair of endings ties with the first, in this ranking or in the potential's alone, so its values could have come first"], "bonding": "shortest distance across 2.39 Å (Pt–Si, the film's atom first); contacts within 1.17 times their covalent radii and 0.7 Å of both atoms' shortest: Pt–Si 12.6 per nm² at 2.39–2.73 Å, Pt–W 20.3 per nm² at 2.61–3.12 Å, Sc–Si 4.8 per nm² at 2.80–3.08 Å, Sc–W 4.8 per nm² at 2.82–3.09 Å", "structure": {"cell_A": [[-6.378, 7.169, 0.0], [-8.058, -7.169, 0.0], [0.0, 0.0, 40.32]], "symbols": "W Si W W Si W Si W W Si W W Si W Si W W Si W W Si W Si W W Si W W Si W Si W W Si W W Si W Si W W Si W W Si W Si W W Si W W Si W Si W W Si W W Si W Si W W Si W W Si W Si W W Si W W Si W Si W W Si W W Si W Si W W Si W W Si W Si W Sc Pt Pt Pt Sc Pt Pt Pt Sc Pt Pt Pt Sc Pt Pt Pt Sc Pt Pt Pt Sc Pt Pt Pt Sc Pt Pt Pt Sc Pt Pt Pt Sc Pt Pt Pt Sc Pt Pt Pt Sc Pt Pt Pt Sc Pt Pt Pt Sc Pt Pt Pt Sc Pt Pt Pt Sc Pt Pt Pt Sc Pt Pt Pt Sc Pt Pt Pt Sc Pt Pt Pt Sc Pt Pt Pt Sc Pt Pt Pt Sc Pt Pt Pt Sc Pt Pt Pt Sc Pt Pt Pt Sc Pt Pt Pt", "substrate_atoms": 96, "positions_from_the_learned_potential_A": [[-8.42, -3.94, 7.44], [-4.19, 0.55, 7.64], [-9.33, -0.98, 7.94], [-6.72, 0.77, 7.78], [-10.8, -3.06, 7.61], [-4.99, 2.97, 8.21], [-6.13, 5.26, 7.96], [-2.16, 1.73, 8.63], [-12.03, -1.41, 9.21], [-7.93, -4.87, 9.81], [-9.18, -2.71, 9.9], [-7.46, -0.24, 9.97], [-3.42, 3.39, 10.07], [-4.81, 1.17, 10.21], [-10.05, -0.35, 10.41], [-5.76, 4.17, 10.83], [-1.95, 1.8, 11.45], [-12.95, -0.84, 11.83], [-10.96, -2.35, 12.11], [-8.29, -0.97, 12.21], [-4.27, 2.63, 12.24], [-6.61, 1.52, 12.34], [-8.73, -3.5, 12.58], [-3.75, 0.21, 12.98], [-5.64, 4.27, 13.65], [-1.51, 0.81, 14.05], [-2.8, 2.99, 14.26], [-9.15, -1.71, 14.42], [-5.11, 1.85, 14.42], [-13.68, -0.33, 14.49], [-11.71, -1.84, 14.79], [-8.27, -4.48, 15.15], [-3.65, 0.3, 15.9], [-6.61, 4.79, 16.23], [-4.59, 3.3, 16.45], [-10.02, -2.41, 16.66], [-5.94, 1.1, 16.63], [-1.01, 0.02, 16.6], [-2.28, 2.24, 16.68], [-12.71, -1.27, 17.3], [-8.13, -4.4, 17.96], [-10.73, -0.93, 18.78], [-4.59, 1.46, 18.74], [-10.77, -3.55, 18.81], [-6.82, 0.33, 18.93], [-8.34, -1.79, 18.83], [-5.3, 3.92, 18.91], [-1.98, 1.05, 18.9], [-7.58, 3.23, 7.44], [-11.41, 0.55, 7.64], [-2.11, -0.98, 7.94], [-7.56, -6.4, 7.78], [-3.58, -3.06, 7.61], [-5.83, -4.2, 8.21], [-6.97, -1.91, 7.96], [-9.38, 1.73, 8.63], [-4.81, -1.41, 9.21], [-7.09, 2.3, 9.81], [-8.34, 4.46, 9.9], [-6.62, 6.93, 9.97], [-4.26, -3.78, 10.07], [-12.03, 1.17, 10.21], [-2.83, -0.35, 10.41], [-6.6, -3.0, 10.83], [-9.17, 1.8, 11.45], [-5.73, -0.84, 11.83], [-3.74, -2.35, 12.11], [-7.45, 6.2, 12.21], [-5.11, -4.54, 12.24], [-7.45, -5.65, 12.34], [-7.89, 3.67, 12.58], [-10.97, 0.21, 12.98], [-6.48, -2.9, 13.65], [-8.73, 0.81, 14.05], [-10.01, 2.99, 14.28], [-1.95, -1.72, 14.42], [-12.32, 1.86, 14.4], [-6.46, -0.33, 14.51], [-4.51, -1.84, 14.83], [-7.44, 2.66, 15.18], [-10.85, 0.31, 15.87], [-7.44, -2.35, 16.28], [-5.44, -3.86, 16.46], [-2.82, -2.42, 16.69], [-6.81, -6.05, 16.57], [-8.22, 0.03, 16.61], [-9.53, 2.24, 16.75], [-5.48, -1.3, 17.46], [-7.31, 2.75, 17.99], [-3.46, -0.93, 18.86], [-11.75, 1.51, 18.58], [-9.92, 3.66, 18.91], [-7.64, -6.75, 18.94], [-7.41, 5.47, 18.7], [-6.16, -3.23, 19.02], [-9.21, 1.0, 18.94], [-6.42, -4.25, 32.88], [-8.21, 3.82, 32.8], [-4.39, -2.47, 32.8], [-10.2, 2.04, 32.8], [-9.73, 3.53, 30.52], [-7.97, -4.53, 30.48], [-11.76, 1.74, 30.48], [-5.96, -2.74, 30.48], [-5.49, -1.24, 28.16], [-4.91, -3.93, 28.16], [-7.51, -3.03, 28.16], [-2.89, -2.14, 28.16], [-6.45, -4.23, 25.81], [-8.21, 3.84, 25.81], [-4.43, -2.43, 25.81], [-10.22, 2.05, 25.81], [-9.76, 3.56, 23.48], [-7.98, -4.52, 23.49], [-11.78, 1.76, 23.51], [-5.97, -2.71, 23.47], [-5.52, -1.21, 21.1], [-4.99, -3.92, 21.11], [-7.53, -3.0, 21.12], [-2.91, -2.06, 21.06], [-2.4, -0.66, 32.88], [-12.23, 0.23, 32.8], [-8.42, -6.06, 32.8], [-6.17, 5.63, 32.8], [-13.76, -0.06, 30.52], [-3.95, -0.95, 30.48], [-7.73, 5.33, 30.48], [-1.93, 0.84, 30.48], [-9.52, -4.82, 28.16], [-0.88, -0.34, 28.16], [-3.48, 0.55, 28.16], [-6.92, -5.72, 28.16], [-2.42, -0.64, 25.81], [-12.24, 0.25, 25.81], [-8.46, -6.02, 25.81], [-6.19, 5.63, 25.81], [-13.75, -0.06, 23.37], [-3.98, -0.92, 23.45], [-7.73, 5.36, 23.49], [-1.95, 0.86, 23.5], [-9.54, -4.72, 21.35], [-0.95, -0.27, 21.11], [-3.51, 0.59, 21.13], [-6.95, -5.68, 21.03], [-11.63, -2.45, 32.88], [-7.03, -1.56, 32.8], [-9.6, -0.68, 32.8], [-9.02, -3.33, 32.8], [-8.56, -1.85, 30.52], [-5.12, 4.43, 30.48], [-10.58, -3.63, 30.48], [-11.16, -0.95, 30.48], [-10.7, 0.55, 28.16], [-10.11, -2.14, 28.16], [-12.71, -1.24, 28.16], [-8.1, -0.34, 28.16], [-11.65, -2.43, 25.81], [-7.03, -1.54, 25.81], [-9.64, -0.64, 25.81], [-9.05, -3.33, 25.81], [-8.58, -1.83, 23.49], [-5.13, 4.45, 23.47], [-10.62, -3.61, 23.49], [-11.18, -0.96, 23.49], [-10.82, 0.54, 21.37], [-10.17, -2.08, 21.02], [-12.81, -1.23, 20.23], [-8.14, -0.27, 21.11], [-7.6, 1.13, 32.88], [-3.0, 2.02, 32.8], [-5.57, 2.9, 32.8], [-4.99, 0.25, 32.8], [-4.53, 1.74, 30.52], [-9.15, 0.84, 30.48], [-6.55, -0.05, 30.48], [-7.13, 2.63, 30.48], [-6.67, 4.14, 28.16], [-6.08, 1.45, 28.16], [-8.68, 2.35, 28.16], [-4.07, 3.24, 28.16], [-7.62, 1.15, 25.81], [-3.0, 2.05, 25.81], [-5.61, 2.94, 25.81], [-5.02, 0.25, 25.81], [-4.57, 1.75, 23.48], [-9.17, 0.86, 23.5], [-6.57, -0.04, 23.46], [-7.16, 2.65, 23.48], [-6.72, 4.18, 21.31], [-6.13, 1.48, 21.04], [-8.72, 2.4, 21.1], [-4.16, 3.29, 21.07]], "relaxed_positions_A": [[-8.42, -3.94, 7.44], [-4.19, 0.55, 7.64], [-9.33, -0.98, 7.94], [-6.72, 0.77, 7.78], [-10.8, -3.06, 7.61], [-4.99, 2.97, 8.21], [-6.13, 5.26, 7.96], [-2.16, 1.73, 8.63], [-12.03, -1.41, 9.21], [-7.93, -4.87, 9.81], [-9.18, -2.71, 9.9], [-7.46, -0.24, 9.97], [-3.42, 3.39, 10.07], [-4.81, 1.17, 10.21], [-10.05, -0.35, 10.41], [-5.76, 4.17, 10.83], [-1.95, 1.8, 11.45], [-12.95, -0.84, 11.83], [-10.96, -2.35, 12.11], [-8.29, -0.97, 12.21], [-4.27, 2.63, 12.24], [-6.61, 1.52, 12.34], [-8.73, -3.5, 12.58], [-3.75, 0.21, 12.98], [-5.64, 4.27, 13.65], [-1.51, 0.81, 14.05], [-2.79, 3.0, 14.29], [-9.15, -1.72, 14.45], [-5.1, 1.86, 14.43], [-13.66, -0.33, 14.49], [-11.71, -1.84, 14.8], [-8.28, -4.48, 15.14], [-3.62, 0.3, 15.87], [-6.63, 4.79, 16.28], [-4.59, 3.31, 16.47], [-10.03, -2.4, 16.72], [-5.93, 1.1, 16.64], [-1.01, 0.06, 16.59], [-2.29, 2.24, 16.75], [-12.69, -1.25, 17.3], [-8.11, -4.38, 17.99], [-10.71, -0.92, 18.81], [-4.55, 1.46, 18.73], [-10.71, -3.56, 18.91], [-6.78, 0.35, 19.0], [-8.31, -1.72, 18.84], [-5.27, 3.93, 18.96], [-1.93, 1.08, 18.99], [-7.58, 3.23, 7.44], [-11.41, 0.55, 7.64], [-2.11, -0.98, 7.94], [-7.56, -6.4, 7.78], [-3.58, -3.06, 7.61], [-5.83, -4.2, 8.21], [-6.97, -1.91, 7.96], [-9.38, 1.73, 8.63], [-4.81, -1.41, 9.21], [-7.09, 2.3, 9.81], [-8.34, 4.46, 9.9], [-6.62, 6.93, 9.97], [-4.26, -3.78, 10.07], [-12.03, 1.17, 10.21], [-2.83, -0.35, 10.41], [-6.6, -3.0, 10.83], [-9.17, 1.8, 11.45], [-5.73, -0.84, 11.83], [-3.74, -2.35, 12.11], [-7.45, 6.2, 12.21], [-5.11, -4.54, 12.24], [-7.45, -5.65, 12.34], [-7.89, 3.67, 12.58], [-10.97, 0.21, 12.98], [-6.48, -2.9, 13.65], [-8.73, 0.81, 14.05], [-10.0, 3.0, 14.3], [-1.94, -1.72, 14.45], [-12.32, 1.86, 14.42], [-6.44, -0.33, 14.49], [-4.5, -1.85, 14.84], [-7.43, 2.68, 15.16], [-10.82, 0.31, 15.85], [-7.46, -2.36, 16.32], [-5.43, -3.84, 16.47], [-2.81, -2.4, 16.74], [-6.79, -6.04, 16.61], [-8.2, 0.05, 16.59], [-9.53, 2.24, 16.8], [-5.45, -1.29, 17.44], [-7.29, 2.73, 18.03], [-3.43, -0.91, 18.91], [-11.71, 1.48, 18.63], [-9.89, 3.67, 18.97], [-7.63, -6.72, 19.01], [-7.38, 5.49, 18.74], [-6.12, -3.23, 19.07], [-9.16, 1.0, 19.02], [-6.39, -4.25, 32.95], [-8.17, 3.81, 32.87], [-4.36, -2.48, 32.87], [-10.16, 2.04, 32.87], [-9.7, 3.52, 30.59], [-7.94, -4.54, 30.55], [-11.72, 1.74, 30.55], [-5.92, -2.75, 30.55], [-5.46, -1.25, 28.23], [-4.87, -3.93, 28.23], [-7.47, -3.04, 28.23], [-2.86, -2.14, 28.23], [-6.41, -4.23, 25.88], [-8.17, 3.83, 25.88], [-4.39, -2.44, 25.88], [-10.18, 2.04, 25.88], [-9.73, 3.57, 23.56], [-7.94, -4.52, 23.55], [-11.75, 1.77, 23.57], [-5.95, -2.72, 23.52], [-5.49, -1.2, 21.19], [-4.95, -3.92, 21.17], [-7.51, -2.98, 21.15], [-2.87, -2.06, 21.12], [-2.36, -0.67, 32.95], [-12.2, 0.23, 32.87], [-8.39, -6.06, 32.87], [-6.13, 5.62, 32.87], [-13.73, -0.06, 30.59], [-3.91, -0.96, 30.55], [-7.69, 5.32, 30.55], [-1.89, 0.83, 30.55], [-9.49, -4.83, 28.23], [-0.84, -0.35, 28.23], [-3.44, 0.55, 28.23], [-6.88, -5.73, 28.23], [-2.38, -0.65, 25.88], [-12.2, 0.25, 25.88], [-8.42, -6.02, 25.88], [-6.16, 5.62, 25.88], [-13.72, -0.05, 23.48], [-3.95, -0.92, 23.51], [-7.71, 5.36, 23.54], [-1.92, 0.86, 23.58], [-9.5, -4.73, 21.42], [-0.92, -0.27, 21.21], [-3.5, 0.6, 21.18], [-6.92, -5.69, 21.11], [-11.59, -2.46, 32.95], [-6.99, -1.57, 32.87], [-9.56, -0.69, 32.87], [-8.98, -3.34, 32.87], [-8.52, -1.85, 30.59], [-5.08, 4.42, 30.55], [-10.54, -3.64, 30.55], [-11.12, -0.96, 30.55], [-10.66, 0.55, 28.23], [-10.07, -2.14, 28.23], [-12.67, -1.25, 28.23], [-8.06, -0.35, 28.23], [-11.61, -2.44, 25.88], [-7.0, -1.54, 25.88], [-9.6, -0.65, 25.88], [-9.01, -3.34, 25.88], [-8.55, -1.83, 23.56], [-5.1, 4.45, 23.54], [-10.59, -3.6, 23.54], [-11.14, -0.96, 23.56], [-10.79, 0.54, 21.43], [-10.14, -2.09, 21.05], [-12.78, -1.21, 20.22], [-8.12, -0.25, 21.18], [-7.56, 1.13, 32.95], [-2.96, 2.02, 32.87], [-5.53, 2.9, 32.87], [-4.96, 0.24, 32.87], [-4.49, 1.73, 30.59], [-9.11, 0.84, 30.55], [-6.51, -0.06, 30.55], [-7.1, 2.63, 30.55], [-6.63, 4.13, 28.23], [-6.04, 1.44, 28.23], [-8.65, 2.34, 28.23], [-4.03, 3.24, 28.23], [-7.58, 1.14, 25.88], [-2.97, 2.04, 25.88], [-5.57, 2.94, 25.88], [-4.98, 0.25, 25.88], [-4.54, 1.76, 23.55], [-9.14, 0.86, 23.56], [-6.55, -0.04, 23.51], [-7.13, 2.65, 23.54], [-6.68, 4.19, 21.36], [-6.09, 1.49, 21.12], [-8.69, 2.41, 21.16], [-4.13, 3.32, 21.13]], "largest_force_eV_per_A": 0.054}, "run_times": ["structure search with the learned potential PET-MAD and D3 (192 atoms): 568 s on 16 vCPUs (AMD EPYC).", "r²SCAN+rVV10 relaxation of a slab in our DFT code, 7 runs (96 to 192 atoms): 104 to 810 s each on 16 vCPUs (AMD EPYC, Intel Xeon).", "r²SCAN+rVV10 single point of a slab in our DFT code, 3 runs (192 atoms): 296 to 929 s each on 60 vCPUs (AMD EPYC, Intel Xeon).", "r²SCAN+rVV10 single point of a slab in our DFT code, 4 runs (96 atoms): 76 to 213 s each on 16 vCPUs (AMD EPYC)."]}